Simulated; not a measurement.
{"formula": "K2AcReO6", "space_group": "Fm-3m", "property": "orbital make-up of the electronic states", "method": {"name": "r²SCAN, with Löwdin's projections of the states", "program": "our DFT code", "known_error": "In our tests on 61 crystals, our DFT code and VASP agreed within 0.05 eV on a centre and 1 point on a share nine times in ten, but another choice of orbitals often changes a share by 10 to 60% of itself, and typically moves a centre by 0.1 eV, or by 0.3 for an early metal's d and 0.7 for a metal's p."}, "notes": ["Our DFT code projects the states on free atoms' orbitals, made orthogonal by Löwdin's method, and our own script averages over energy, so counts and shares are approximate.", "A shell's centre is the mean energy of the middle 80% of its filled states, over all its element's atoms, and its marks are the means around their 10% and 90% points. Its count includes its share of the bonds, so a formally empty shell has one too.", "What a shell has below the lowest energy that is counted, as in the 2s bands of N, O and F, is left out, so its count can be short.", "Energies are from the valence-band top, and states are counted down to −12 eV, or −17 for K 3p. A shell may have gaps between its marks, so its centre is a mean and needn't be a level. Weight in a distant band can pull a mark far out, and the centre too.", "The shares of the highest filled and the lowest empty state are means over any states that are degenerate with them. Those within 0.3 eV can differ, since a flatter band nearby can outweigh that state.", "The rest of the states lies in shells that aren't named, such as most elements' outer s, or in no orbital, as between the atoms. Most metals' empty p shells aren't projected on, so their neighbours' counts and shares take in part of that weight.", "The d shell of Ac is wide enough to take in part of the neighbours' states, so its weight in the filled states can be too high.", "The f shell of Ac is empty in the free atom, so its count is mixed in from other states, and its weight in the filled states depends much on the projection.", "These states are calculated without spin–orbit coupling, which would split Re 5d.", "The remaining notes are on the crystal's structure and ground state.", "The gap in r²SCAN is typically 20 to 30% too narrow, by our tests."], "values": {"filled_shells": {"K 3p": {"electrons_per_atom": 5.9, "centre_eV": -12.34, "lower_mark_eV": -12.4, "upper_mark_eV": -12.2}, "Ac 6d": {"electrons_per_atom": 1.1, "centre_eV": -2.36, "lower_mark_eV": -5.1, "upper_mark_eV": -0.8}, "Ac 5f": {"electrons_per_atom": 0.5, "centre_eV": -1.73, "lower_mark_eV": -4.5, "upper_mark_eV": -0.4}, "Re 5d": {"electrons_per_atom": 3.8, "centre_eV": -4.59, "lower_mark_eV": -5.2, "upper_mark_eV": -4.4}, "O 2p": {"electrons_per_atom": 4.8, "centre_eV": -1.91, "lower_mark_eV": -4.7, "upper_mark_eV": -0.3}}, "shares_within_0.3_eV_of_the_valence_band_top_percent": {"O 2p": 97, "Ac 5f": 1, "the rest": 2}, "shares_within_0.3_eV_of_the_conduction_band_bottom_percent": {"Re 5d": 52, "O 2p": 24, "Ac 6d": 20, "Ac 5f": 1, "the rest": 4}, "shares_of_the_highest_filled_state_percent": {"O 2p": 99, "the rest": 1}, "shares_of_the_lowest_empty_state_percent": {"Re 5d": 53, "Ac 6d": 24, "O 2p": 19, "the rest": 4}}, "structure": {"cell": {"a": 8.672}, "sites": [["K", "8c", 0.25, 0.25, 0.25], ["Ac", "4a", 0, 0, 0], ["Re", "4b", 0.5, 0.5, 0.5], ["O", "24e", 0.2837, 0, 0]], "relaxed_in": "r²SCAN", "starting_structure": "a calculated one from the Alexandria database"}, "ground_state": {"method": "r²SCAN", "program": "our DFT code", "energy_above_hull_meV_per_atom": 61, "magnetic_order": "none"}, "notes_on_the_results": {"notes": ["The highest energy at which K 3p holds most of the states is −12.28 eV, and the next band begins 0.15 eV above that."]}, "run_times": {"this_property": ["Our DFT code, r²SCAN single point with density of states (10 atoms, 5×5×5 k-mesh, 11×11×11 k-mesh for the density of states): 7 s on 16 vCPUs (Intel Xeon)."]}}